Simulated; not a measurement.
{"formula": "LaMg2GaGe", "space_group": "I4mm", "property": "magnetic moments under pressure", "method": {"name": "r²SCAN, from cells of slightly less and more volume with the shape and atoms relaxed, at 0 K", "program": "dft", "known_error": "In our tests of r²SCAN on three strongly magnetic metals, the net moment's fall with pressure was within 12% of the measured one in two of them, but three times too small in YFe₂, and in 29 crystals whose d ln m/d ln V was 1 or more, another meta-GGA found no magnetic order in half, and typically differed by a factor of two in the rest."}, "caution": "The crystal's structure or ground state is in some doubt; see the notes after the results.", "structure": {"cell": {"a": 4.404, "c": 11.645}, "sites": [["La", "2a", 0, 0, 0], ["Mg", "4b", 0, 0.5, 0.2483], ["Ga", "2a", 0, 0, 0.3882], ["Ge", "2a", 0, 0, 0.6032]], "relaxed_in": "r²SCAN", "starting_structure": "a calculated one from the Open Quantum Materials Database"}, "values": {"log_moment_slope_with_log_volume": 3.08, "hydrostatic_bulk_modulus_GPa": 61.3}, "ground_state": {"method": "r²SCAN", "program": "dft", "energy_above_hull_meV_per_atom": 18, "magnetic_order": "ferromagnetic"}, "notes_on_the_results": {"notes": ["With 2% less and more volume (steps of 0.02 in ln V), and the shape and atoms relaxed, in the same magnetic order, the pressure changes by +1.28 and −1.18 GPa, which is a bulk modulus of 61.3 GPa. Each 1% of volume changes a by 0.31% and c by 0.37%.", "The integral of the spin density's size, which is 0.09 μB per atom, changes by −6.57% when squeezed and by +5.76% when stretched, so d ln m/d ln V is 3.08. The net moment changes by −0.026 and +0.022 μB per formula unit.", "The remaining notes are on the crystal's structure and ground state.", "DFT often gives a metal weak moments that the real one lacks, so this one's may not be real."]}, "run_times": {"this_property": ["r²SCAN relaxation in a fixed cell, 7 runs (5 atoms, 864 k-points, spin-polarised): from 14 s (2 steps) to 27 s (3 steps) on 16 vCPUs (AMD EPYC), summing to 2.0 min."]}}